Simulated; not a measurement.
{"formula": "Pb4Zr3TiO12", "space_group": "Pm", "property": "Bader charges", "method": {"name": "r²SCAN, with Bader's analysis of the density", "program": "our DFT code", "known_error": "In our tests on over 100 crystals, our DFT code's and VASP's mean charges of an element differed by 0.01 e in the median, and by about 0.3 e at most, in perchlorates, where our DFT code's match a calculation with all the electrons."}, "notes": ["Sites are numbered by element in the order of the structure's list, and are given only where an element's atoms differ by 0.05 e or more.", "A Bader charge is not an oxidation state: in a salt it's usually smaller, and in an alloy it also counts how the atoms share the space.", "Our own script averages the atoms' charges, and gives any maximum of the density on a bond between two like atoms of a non-metal or metalloid to those atoms.", "The values leave out spin–orbit coupling.", "The remaining notes are on the crystal's structure and ground state.", "In a wide-gap oxide of Ti, V, Nb, Ta, Mo or W, the gap in r²SCAN is typically 0 to 15% below the measured edge of absorption, by our tests.", "With spin–orbit coupling a gap in r²SCAN is usually too narrow, so it needn't be nearer the real one than the gap without."], "values": {"mean_charges_e": {"Pb": 1.38, "Zr": 2.66, "Ti": 2.31, "O": -1.32}, "charges_of_unlike_sites_e": {"O1": -1.34, "O2": -1.21, "O3": -1.35, "O4": -1.34, "O5": -1.29, "O6": -1.34, "O7": -1.32}, "mean_basin_volumes_Å3": {"Pb": 21.1, "Zr": 10.1, "Ti": 7.2, "O": 13.5}}, "structure": {"cell": {"a": 4.212, "b": 11.591, "c": 5.823, "beta": 91.01}, "sites": [["Pb", "1a", 0, 0, 0], ["Pb", "1b", -0.0028, 0.5, -0.0048], ["Pb", "2c", 0.9923, 0.2619, 0.4875], ["Zr", "1a", 0.5539, 0, 0.4537], ["Zr", "2c", 0.552, 0.2543, 0.9497], ["Ti", "1b", 0.532, 0.5, 0.451], ["O", "1a", 0.0767, 0, 0.4091], ["O", "1b", 0.1089, 0.5, 0.4264], ["O", "2c", 0.0753, 0.2604, 0.916], ["O", "2c", 0.6038, 0.1205, 0.1707], ["O", "2c", 0.6057, 0.3793, 0.6688], ["O", "2c", 0.6053, 0.1352, 0.6739], ["O", "2c", 0.6121, 0.3836, 0.1927]], "relaxed_in": "r²SCAN", "starting_structure": "a calculated one from the Materials Project"}, "ground_state": {"method": "r²SCAN", "program": "our DFT code", "energy_above_hull_meV_per_atom": 31, "magnetic_order": "none"}, "run_times": {"this_property": ["Our DFT code, r²SCAN single point with Bader charges (20 atoms, 140 k-points): 20 s on 16 vCPUs (AMD EPYC)."]}}